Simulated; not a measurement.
{"formula": "FeGeAsO", "space_group": "P4/nmm", "property": "magnetic ground state among collinear orders", "method": {"name": "r²SCAN+rVV10", "program": "dft", "known_error": "On metals of V to Ni other than oxides and halides in our tests, it told rightly whether a magnet has a net moment or is an antiferromagnet in 82 of 96, made strong magnets' net moments 14% too large on average, and gave moments to 13 of 22 that have no magnetic order. Its competing phases and elements may have used one too. Put on one zero, their energies agreed within 0.13 meV per atom in nine of ten, but about one magnetic run in fifty ended in another state."}, "notes": ["The moments are spins alone, and a site's is that within a sphere whose radius is about 0.4 of its atom's shortest bond.", "Plain r²SCAN's moments in the antiferromagnetic metals that we tested were about right where the measured ones are large, but 1 to 2 μB too high where those are about 2 μB or less. Plain r²SCAN also gives moments, small or large, to many metals that have no magnetic order."], "caution": "Some of these results are doubtful; see the notes after them.", "values": {"magnetic_order": "antiferromagnetic", "kind_of_order_is_decided_in_this_method": true, "net_moment_μB_per_formula_unit": 0.0, "site_moments_μB": {"Fe": [3.38, -3.38]}, "list_of_orders": [{"order": "the ground state's order (spins opposed in half of the Fe–Fe pairs at 2.92 Å, all at 4.13 Å and all at 8.80 Å)", "energy_meV_per_magnetic_atom": -32}, {"order": "spins opposed in half of the Fe–Fe pairs at 2.92 Å, all at 4.13 Å and half at 8.80 Å", "energy_meV_per_magnetic_atom": -31}, {"order": "spins opposed in half of the Fe–Fe pairs at 2.92 Å, all at 4.13 Å and none at 8.80 Å", "energy_meV_per_magnetic_atom": -31}, {"order": "spins opposed in 1/4 of the Fe–Fe pairs at 2.92 Å, half at 4.13 Å and none at 8.80 Å", "energy_meV_per_magnetic_atom": -28}, {"order": "parallel spins", "energy_meV_per_magnetic_atom": 0}]}, "structure": {"origin_choice": 2, "cell": {"a": 4.118, "c": 8.888}, "sites": [["Fe", "2c", 0.25, 0.25, 0.4969], ["Ge", "2a", 0.75, 0.25, 0], ["As", "2c", 0.25, 0.25, 0.8326], ["O", "2b", 0.75, 0.25, 0.5]], "relaxed_in": "r²SCAN+rVV10", "starting_structure": "a calculated one from the Open Quantum Materials Database"}, "ground_state": {"method": "r²SCAN+rVV10", "program": "dft", "energy_above_hull_meV_per_atom": 460}, "notes_on_the_results": {"notes": ["By their coarse meshes of k-points, the list's energies can be several meV off.", "In a separate calculation of its elastic constants at 0 K, a strain lowered the structure's energy, so it came out mechanically unstable. These values are for it undistorted.", "Spins are opposed in half of the Fe–Fe pairs at 2.91 Å and in all at 4.12 Å. The spins form alternating (111) layers, 2.8 Å apart. The pairs that O bridges at over 140° are Fe–O–Fe at 4.12 Å (178°), all opposed.", "This is the lowest state found from 11 collinear starts. The list's distances and energies, per Fe, are from rougher runs with fewer k-points, on the structure relaxed from parallel spins. With the two compared states relaxed and with the full k-points, this state lies 32 meV per Fe below parallel spins. The list leaves out further states, from −1.0 up.", "In its magnetic order, a distortion strains the crystal by up to 0.4%, which is averaged out in the structure that is given."]}}